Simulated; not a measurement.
{"formula": "HfP2Se6", "space_group": "R3", "property": "band gap", "method": {"name": "HSE06, without phonons or spin–orbit coupling, but for the values that name the coupling", "program": "dft", "known_error": "In our tests on 150 semiconductors to which it gave 1 to 4 eV, HSE06 missed the measured gap by 0.3 eV on average, and was up to about 1 eV too narrow in ionic ones."}, "notes": ["HSE06's band edges were sought on its k-mesh, at points where the ground state's bands lie at or near their edges, and where its own levels pointed to a narrower gap. So a place that symmetry doesn't fix is usually taken from those bands, and is only rough.", "The change that spin–orbit coupling makes to the gap is from HSE06 made self-consistent with it.", "In our tests on 16 gaps under 4 eV, HSE06 with the coupling was 0.2 eV narrower than measured on average, and it can be 1 eV narrower in an ionic crystal.", "Coordinates of k are in the reciprocal axes of the conventional cell."], "values": {"band_gap_eV": 2.41, "gap_type": "indirect", "valence_top_at": "near k = (0.6, −0.3, 0.99)", "conduction_bottom_at": "near k = (0.29, 0.24, 0.13)", "least_direct_gap_eV": 2.45, "least_direct_gap_at": "near k = (0.62, −0.33, 0.07)", "band_gap_with_spin_orbit_eV": 2.35, "least_direct_gap_with_spin_orbit_eV": 2.39}, "structure": {"cell": {"a": 6.446, "c": 20.14}, "sites": [["Hf", "3a", 0, 0, 0], ["P", "3a", 0, 0, 0.2774], ["P", "3a", 0, 0, 0.3871], ["Se", "9b", 0.0059, 0.3609, 0.7517], ["Se", "9b", 0.0091, 0.6427, 0.5801]], "relaxed_in": "r²SCAN+rVV10", "starting_structure": "a calculated one from the Open Quantum Materials Database"}, "ground_state": {"method": "r²SCAN+rVV10", "program": "dft", "energy_above_hull_meV_per_atom": 0, "band_gap_eV": 1.9, "band_gap_with_spin_orbit_eV": 1.84, "magnetic_order": "none"}, "notes_on_the_results": {"notes": ["At their nearest, the two edges' k-points lie 0.17 Å⁻¹ apart."]}, "run_times": {"this_property": ["HSE06 single point with band energies, 2 runs (9 atoms): 12 s (16 k-points, bands at 3 k-points) and 45 s (50 k-points, bands at 5 k-points) on 16 vCPUs (AMD EPYC).", "HSE06+SOC single point with band energies (9 atoms, 16 k-points, bands at 3 k-points): 2.7 min on 16 vCPUs (AMD EPYC).", "Together these used 59 vCPU-minutes."]}}